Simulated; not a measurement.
{"material": "amorphous Zr₀.₈La₀.₂O₁.₃₈N₀.₃₅ on GaN", "family": "amorphous insulators on GaN and silicon carbide", "design": {"channel": "GaN", "host": "Zr", "guest": "La", "share": 0.2, "nitrogen": 0.2}, "what": "one periodic stack of amorphous Zr₀.₈La₀.₂O₁.₃₈N₀.₃₅ and GaN(0001), with two interfaces", "formula": "Ga120La8Zr32H18N136O61", "method": "Quenched from the melt with the learned potential PET-MAD, and partly relaxed in r²SCAN with the channel's inner planes held. The barriers use this stack's line-up, HSE06 edges for the channel, and dielectric-dependent PBE0 edges for the vibrating glass. The channel is two mirrored halves, whose backs are capped with hydrogen and face each other across a gap.", "check_against_measurements": {"summary": "Barriers for holes were compared with 18 photoemission values from three groups, mostly of simple oxides on GaN. A change of insulator within one group's values was 0.63 eV off, against 1.03 eV for predicting no change, but among the metal oxides alone it was hardly better than predicting no change. Barriers for electrons failed the same check (1.6 eV off, no better than no change), and oxynitrides, the interface's own dipole and the other properties are unchecked.", "properties": {"barrier for holes": {"bar": "missed, with an error in a change of 0.63 eV, where 0.5 was allowed and predicting no change gives 1.03", "least_change_taken_as_resolved": "0.65 eV"}}, "failed": {"barrier for electrons": "an error in a change of 1.63 eV, against a bar of 0.50 and 1.60 for predicting no change"}}, "known_limit": "Against 12 measured cases on GaN and SiC, ten of this method's conduction edges were within about 0.8 eV, as often high as low. MgO's was about 3 eV too low, and that of an oxide of Al and Ti 1.5 eV too high. So a change in the barrier for electrons between insulators was no better than predicting none.", "caveats": ["By our own rule, a cell is partly crystallised if its cations' strongest Bragg peak is over half a perfect crystal's. Glassy ones have 0.15 to 0.4 of it, and some lie between.", "The hybrid's gaps of these glasses can miss those of real films by about 2 eV either way. Silica's is 9.9 eV against a measured 8.9 (Afanas'ev and Stesmans, 2000), and MgO's barriers on GaN are 2.3 eV for holes and 0.1 for electrons, against a measured 1.2 and 2.8 (Supardan and colleagues, 2019)."], "against_photoemission": "This very pair wasn't compared. In the check's ZrO₂ on GaN, the insulator's conduction edge over the channel's valence edge is 0.32 eV below one group's measured value, and the barrier for holes is 0.75 eV above one group's measured value. Nitrogen moves the valence edge, and this design may miss by another amount.", "quench_ps": 13.8, "partly_crystallised": false, "strongest_bragg_peak_of_the_cations": 0.413, "barriers_ev": {"electrons": 1.245, "holes": -0.267}, "r2scan_gap_at_one_k_point_ev": 1.425, "largest_force_left_ev_angstrom": 0.101, "structure_from_learned_potential": {"lattice_angstrom": [[9.567, 5.524, 0.0], [-9.567, 5.524, 0.0], [0.0, 0.0, 47.369]], "sites_fractional": [["Ga", 0.0029, 0.4948, 0.5915], ["Ga", 0.167, 0.8259, 0.5911], ["Ga", 0.0001, 0.9906, 0.593], ["Ga", 0.168, 0.3307, 0.5937], ["Ga", 0.3344, 0.662, 0.5913], ["Ga", 0.3331, 0.1661, 0.5895], ["Ga", 0.5031, 0.4968, 0.5958], ["Ga", 0.6673, 0.8319, 0.5908], ["Ga", 0.4967, 0.9966, 0.5924], ["Ga", 0.6701, 0.3345, 0.5928], ["Ga", 0.838, 0.6621, 0.5908], ["Ga", 0.8244, 0.1639, 0.5927], ["N", 0.1682, 0.6604, 0.5781], ["N", 0.3329, 0.9976, 0.5783], ["N", 0.1634, 0.164, 0.5787], ["N", 0.3368, 0.4953, 0.5798], ["N", 0.4995, 0.8316, 0.5788], ["N", 0.5037, 0.3342, 0.5794], ["N", 0.6679, 0.6631, 0.5796], ["N", 0.8346, 0.9998, 0.5797], ["N", 0.6607, 0.1644, 0.5786], ["N", 0.8369, 0.4952, 0.5783], ["N", 0.001, 0.8274, 0.5776], ["N", 0.9988, 0.3262, 0.5796], ["Ga", 0.1667, 0.6658, 0.537], ["Ga", 0.3336, 0.9996, 0.5371], ["Ga", 0.1654, 0.1665, 0.5375], ["Ga", 0.3341, 0.4987, 0.5381], ["Ga", 0.4998, 0.8334, 0.5373], ["Ga", 0.5013, 0.3344, 0.5378], ["Ga", 0.6663, 0.6655, 0.5378], ["Ga", 0.8342, 0.0005, 0.5379], ["Ga", 0.6659, 0.1666, 0.5375], ["Ga", 0.8338, 0.4991, 0.5372], ["Ga", 0.0002, 0.833, 0.537], ["Ga", 0.0001, 0.3321, 0.5379], ["N", 0.0, 0.5, 0.524], ["N", 0.1667, 0.8333, 0.524], ["N", 0.0, 0.0, 0.524], ["N", 0.1667, 0.3333, 0.524], ["N", 0.3333, 0.6667, 0.524], ["N", 0.3333, 0.1667, 0.524], ["N", 0.5, 0.5, 0.524], ["N", 0.6667, 0.8333, 0.524], ["N", 0.5, 0.0, 0.524], ["N", 0.6667, 0.3333, 0.524], ["N", 0.8333, 0.6667, 0.524], ["N", 0.8333, 0.1667, 0.524], ["Ga", 0.0, 0.5, 0.4827], ["Ga", 0.1667, 0.8333, 0.4827], ["Ga", 0.0, 0.0, 0.4827], ["Ga", 0.1667, 0.3333, 0.4827], ["Ga", 0.3333, 0.6667, 0.4827], ["Ga", 0.3333, 0.1667, 0.4827], ["Ga", 0.5, 0.5, 0.4827], ["Ga", 0.6667, 0.8333, 0.4827], ["Ga", 0.5, 0.0, 0.4827], ["Ga", 0.6667, 0.3333, 0.4827], ["Ga", 0.8333, 0.6667, 0.4827], ["Ga", 0.8333, 0.1667, 0.4827], ["N", 0.1667, 0.6667, 0.4691], ["N", 0.3333, 1.0, 0.4691], ["N", 0.1667, 0.1667, 0.4691], ["N", 0.3333, 0.5, 0.4691], ["N", 0.5, 0.8333, 0.4691], ["N", 0.5, 0.3333, 0.4691], ["N", 0.6667, 0.6667, 0.4691], ["N", 0.8333, 1.0, 0.4691], ["N", 0.6667, 0.1667, 0.4691], ["N", 0.8333, 0.5, 0.4691], ["N", 0.0, 0.8333, 0.4691], ["N", 1.0, 0.3333, 0.4691], ["Ga", 0.1667, 0.6667, 0.4278], ["Ga", 0.3333, 1.0, 0.4278], ["Ga", 0.1667, 0.1667, 0.4278], ["Ga", 0.3333, 0.5, 0.4278], ["Ga", 0.5, 0.8333, 0.4278], ["Ga", 0.5, 0.3333, 0.4278], ["Ga", 0.6667, 0.6667, 0.4278], ["Ga", 0.8333, 1.0, 0.4278], ["Ga", 0.6667, 0.1667, 0.4278], ["Ga", 0.8333, 0.5, 0.4278], ["Ga", 0.0, 0.8333, 0.4278], ["Ga", 1.0, 0.3333, 0.4278], ["N", 0.0, 0.5, 0.4143], ["N", 0.1667, 0.8333, 0.4143], ["N", 0.0, 0.0, 0.4143], ["N", 0.1667, 0.3333, 0.4143], ["N", 0.3333, 0.6667, 0.4143], ["N", 0.3333, 0.1667, 0.4143], ["N", 0.5, 0.5, 0.4143], ["N", 0.6667, 0.8333, 0.4143], ["N", 0.5, 0.0, 0.4143], ["N", 0.6667, 0.3333, 0.4143], ["N", 0.8333, 0.6667, 0.4143], ["N", 0.8333, 0.1667, 0.4143], ["Ga", 0.0, 0.5, 0.373], ["Ga", 0.1667, 0.8333, 0.373], ["Ga", 0.0, 0.0, 0.373], ["Ga", 0.1667, 0.3333, 0.373], ["Ga", 0.3333, 0.6667, 0.373], ["Ga", 0.3333, 0.1667, 0.373], ["Ga", 0.5, 0.5, 0.373], ["Ga", 0.6667, 0.8333, 0.373], ["Ga", 0.5, 0.0, 0.373], ["Ga", 0.6667, 0.3333, 0.373], ["Ga", 0.8333, 0.6667, 0.373], ["Ga", 0.8333, 0.1667, 0.373], ["N", 0.1667, 0.6667, 0.3595], ["N", 0.3333, 1.0, 0.3595], ["N", 0.1667, 0.1667, 0.3595], ["N", 0.3333, 0.5, 0.3595], ["N", 0.5, 0.8333, 0.3595], ["N", 0.5, 0.3333, 0.3595], ["N", 0.6667, 0.6667, 0.3595], ["N", 0.8333, 1.0, 0.3595], ["N", 0.6667, 0.1667, 0.3595], ["N", 0.8333, 0.5, 0.3595], ["N", 0.0, 0.8333, 0.3595], ["N", 1.0, 0.3333, 0.3595], ["H", 0.3333, 1.0, 0.338], ["H", 0.1667, 0.1667, 0.338], ["H", 0.3333, 0.5, 0.338], ["H", 0.5, 0.8333, 0.338], ["H", 0.6667, 0.6667, 0.338], ["H", 0.6667, 0.1667, 0.338], ["H", 0.8333, 0.5, 0.338], ["H", 0.0, 0.8333, 0.338], ["H", 1.0, 0.3333, 0.338], ["Ga", 0.0068, 0.4983, 0.9973], ["Ga", 0.1667, 0.8305, 0.9958], ["Ga", 0.0025, 0.9987, 0.0085], ["Ga", 0.1669, 0.3331, 0.0094], ["Ga", 0.3405, 0.6776, 0.999], ["Ga", 0.3328, 0.1683, 0.9976], ["Ga", 0.4994, 0.497, 0.9992], ["Ga", 0.6678, 0.8293, 0.0013], ["Ga", 0.5069, 0.0019, 0.9964], ["Ga", 0.6711, 0.3388, 0.9952], ["Ga", 0.833, 0.6643, 0.9998], ["Ga", 0.8302, 0.1649, 0.0084], ["N", 0.1703, 0.6677, 0.0129], ["N", 0.3351, 0.9995, 0.011], ["N", 0.1676, 0.1666, 0.0155], ["N", 0.3333, 0.5023, 0.013], ["N", 0.5058, 0.8381, 0.014], ["N", 0.5004, 0.3308, 0.0125], ["N", 0.6655, 0.6621, 0.0141], ["N", 0.8358, 0.0006, 0.0152], ["N", 0.6668, 0.171, 0.0131], ["N", 0.8392, 0.4997, 0.0126], ["N", 0.0011, 0.8319, 0.0136], ["N", 0.9987, 0.3308, 0.0151], ["Ga", 0.1673, 0.6674, 0.0538], ["Ga", 0.3333, 0.9989, 0.0529], ["Ga", 0.1691, 0.1663, 0.0572], ["Ga", 0.3372, 0.5042, 0.0555], ["Ga", 0.5001, 0.8347, 0.0547], ["Ga", 0.5007, 0.3328, 0.0537], ["Ga", 0.6669, 0.6654, 0.0549], ["Ga", 0.832, 0.9984, 0.0571], ["Ga", 0.6626, 0.1673, 0.055], ["Ga", 0.8334, 0.4988, 0.0537], ["Ga", 0.0006, 0.8296, 0.0554], ["Ga", 0.9994, 0.3356, 0.057], ["N", 0.0, 0.5, 0.0683], ["N", 0.1667, 0.8333, 0.0683], ["N", 0.0, 0.0, 0.0683], ["N", 0.1667, 0.3333, 0.0683], ["N", 0.3333, 0.6667, 0.0683], ["N", 0.3333, 0.1667, 0.0683], ["N", 0.5, 0.5, 0.0683], ["N", 0.6667, 0.8333, 0.0683], ["N", 0.5, 0.0, 0.0683], ["N", 0.6667, 0.3333, 0.0683], ["N", 0.8333, 0.6667, 0.0683], ["N", 0.8333, 0.1667, 0.0683], ["Ga", 0.0, 0.5, 0.1097], ["Ga", 0.1667, 0.8333, 0.1097], ["Ga", 0.0, 0.0, 0.1097], ["Ga", 0.1667, 0.3333, 0.1097], ["Ga", 0.3333, 0.6667, 0.1097], ["Ga", 0.3333, 0.1667, 0.1097], ["Ga", 0.5, 0.5, 0.1097], ["Ga", 0.6667, 0.8333, 0.1097], ["Ga", 0.5, 0.0, 0.1097], ["Ga", 0.6667, 0.3333, 0.1097], ["Ga", 0.8333, 0.6667, 0.1097], ["Ga", 0.8333, 0.1667, 0.1097], ["N", 0.1667, 0.6667, 0.1232], ["N", 0.3333, 1.0, 0.1232], ["N", 0.1667, 0.1667, 0.1232], ["N", 0.3333, 0.5, 0.1232], ["N", 0.5, 0.8333, 0.1232], ["N", 0.5, 0.3333, 0.1232], ["N", 0.6667, 0.6667, 0.1232], ["N", 0.8333, 1.0, 0.1232], ["N", 0.6667, 0.1667, 0.1232], ["N", 0.8333, 0.5, 0.1232], ["N", 0.0, 0.8333, 0.1232], ["N", 1.0, 0.3333, 0.1232], ["Ga", 0.1667, 0.6667, 0.1645], ["Ga", 0.3333, 1.0, 0.1645], ["Ga", 0.1667, 0.1667, 0.1645], ["Ga", 0.3333, 0.5, 0.1645], ["Ga", 0.5, 0.8333, 0.1645], ["Ga", 0.5, 0.3333, 0.1645], ["Ga", 0.6667, 0.6667, 0.1645], ["Ga", 0.8333, 1.0, 0.1645], ["Ga", 0.6667, 0.1667, 0.1645], ["Ga", 0.8333, 0.5, 0.1645], ["Ga", 0.0, 0.8333, 0.1645], ["Ga", 1.0, 0.3333, 0.1645], ["N", 0.0, 0.5, 0.178], ["N", 0.1667, 0.8333, 0.178], ["N", 0.0, 0.0, 0.178], ["N", 0.1667, 0.3333, 0.178], ["N", 0.3333, 0.6667, 0.178], ["N", 0.3333, 0.1667, 0.178], ["N", 0.5, 0.5, 0.178], ["N", 0.6667, 0.8333, 0.178], ["N", 0.5, 0.0, 0.178], ["N", 0.6667, 0.3333, 0.178], ["N", 0.8333, 0.6667, 0.178], ["N", 0.8333, 0.1667, 0.178], ["Ga", 0.0, 0.5, 0.2193], ["Ga", 0.1667, 0.8333, 0.2193], ["Ga", 0.0, 0.0, 0.2193], ["Ga", 0.1667, 0.3333, 0.2193], ["Ga", 0.3333, 0.6667, 0.2193], ["Ga", 0.3333, 0.1667, 0.2193], ["Ga", 0.5, 0.5, 0.2193], ["Ga", 0.6667, 0.8333, 0.2193], ["Ga", 0.5, 0.0, 0.2193], ["Ga", 0.6667, 0.3333, 0.2193], ["Ga", 0.8333, 0.6667, 0.2193], ["Ga", 0.8333, 0.1667, 0.2193], ["N", 0.1667, 0.6667, 0.2328], ["N", 0.3333, 1.0, 0.2328], ["N", 0.1667, 0.1667, 0.2328], ["N", 0.3333, 0.5, 0.2328], ["N", 0.5, 0.8333, 0.2328], ["N", 0.5, 0.3333, 0.2328], ["N", 0.6667, 0.6667, 0.2328], ["N", 0.8333, 1.0, 0.2328], ["N", 0.6667, 0.1667, 0.2328], ["N", 0.8333, 0.5, 0.2328], ["N", 0.0, 0.8333, 0.2328], ["N", 1.0, 0.3333, 0.2328], ["H", 0.3333, 1.0, 0.2544], ["H", 0.1667, 0.1667, 0.2544], ["H", 0.3333, 0.5, 0.2544], ["H", 0.5, 0.8333, 0.2544], ["H", 0.6667, 0.6667, 0.2544], ["H", 0.6667, 0.1667, 0.2544], ["H", 0.8333, 0.5, 0.2544], ["H", 0.0, 0.8333, 0.2544], ["H", 1.0, 0.3333, 0.2544], ["O", 0.6513, 0.8161, 0.6306], ["O", 0.7891, 0.1585, 0.6312], ["N", 0.1223, 0.5983, 0.7925], ["Zr", 0.6344, 0.4601, 0.8159], ["N", 0.4304, 0.3218, 0.7923], ["Zr", 0.9198, 0.5193, 0.7778], ["O", 0.6391, 0.9227, 0.7835], ["N", 0.5957, 0.257, 0.8358], ["La", 0.7423, 0.2195, 0.9251], ["O", 0.3215, 0.1679, 0.6288], ["O", 0.1838, 0.0116, 0.8234], ["O", 0.3781, 0.9135, 0.7911], ["Zr", 0.5635, 0.8593, 0.9361], ["O", 0.7107, 0.8536, 0.9645], ["La", 0.9542, 0.1265, 0.6531], ["O", 0.4786, 0.1496, 0.7439], ["La", 0.5374, 0.9083, 0.8278], ["O", 0.5427, 0.161, 0.9019], ["Zr", 0.2536, 0.5446, 0.8108], ["O", 0.4396, 0.6504, 0.795], ["Zr", 0.1888, 0.5176, 0.6577], ["N", 0.719, 0.0945, 0.7396], ["O", 0.1422, 0.8856, 0.6893], ["O", 0.8327, 0.6355, 0.6299], ["O", 0.9949, 0.2139, 0.7481], ["N", 0.5372, 0.0108, 0.9572], ["O", 0.8439, 0.3686, 0.8734], ["Zr", 0.8768, 0.2859, 0.7191], ["O", 0.187, 0.3402, 0.822], ["O", 0.0685, 0.605, 0.9017], ["O", 0.8649, 0.3096, 0.7898], ["O", 0.9443, 0.462, 0.7384], ["O", 0.3372, 0.6581, 0.6311], ["Zr", 0.8346, 0.1136, 0.7796], ["Zr", 0.4122, 0.6075, 0.7118], ["Zr", 0.3224, 0.0776, 0.7118], ["O", 0.4824, 0.4912, 0.9607], ["O", 0.1834, 0.8265, 0.6293], ["O", 0.3002, 0.1693, 0.8679], ["La", 0.859, 0.8672, 0.9256], ["O", 0.1041, 0.0065, 0.7363], ["Zr", 0.3729, 0.3125, 0.6597], ["O", 0.3287, 0.8947, 0.7265], ["O", 0.5068, 0.5423, 0.7425], ["O", 0.7744, 0.1013, 0.8248], ["Zr", 0.1023, 0.1796, 0.7174], ["Zr", 0.969, 0.8775, 0.7662], ["N", 0.3005, 0.7008, 0.8401], ["Zr", 0.1594, 0.693, 0.7158], ["Zr", 0.711, 0.9213, 0.712], ["Zr", 0.4945, 0.9687, 0.7542], ["O", 0.2768, 0.1562, 0.9614], ["N", 0.4554, 0.1837, 0.6789], ["Zr", 0.8701, 0.5059, 0.6568], ["La", 0.8437, 0.8352, 0.8344], ["N", 0.1387, 0.8109, 0.9567], ["N", 0.593, 0.7368, 0.6847], ["Zr", 0.79, 0.289, 0.8332], ["Zr", 0.9972, 0.6252, 0.9401], ["O", 0.9281, 0.9962, 0.7922], ["Zr", 0.4993, 0.8248, 0.6565], ["Zr", 0.4989, 0.3466, 0.7542], ["O", 0.3159, 0.4522, 0.6823], ["Zr", 0.6074, 0.7182, 0.769], ["Zr", 0.6813, 0.6682, 0.6517], ["Zr", 0.9393, 0.82, 0.705], ["N", 0.0761, 0.7465, 0.8517], ["O", 0.4975, 0.9895, 0.6326], ["O", 0.0111, 0.7319, 0.736], ["O", 0.6988, 0.6674, 0.8], ["O", 0.7518, 0.0134, 0.9201], ["O", 0.4648, 0.4125, 0.8446], ["N", 0.0061, 0.9669, 0.6323], ["O", 0.6311, 0.0058, 0.6806], ["O", 0.1901, 0.1497, 0.6794], ["La", 0.3454, 0.023, 0.9361], ["O", 0.9724, 0.9243, 0.8798], ["O", 0.988, 0.7456, 0.793], ["O", 0.8178, 0.6427, 0.682], ["O", 0.0526, 0.5702, 0.6818], ["O", 0.1713, 0.3435, 0.634], ["O", 0.7831, 0.3231, 0.6836], ["O", 0.2628, 0.9072, 0.8926], ["O", 0.2418, 0.5882, 0.732], ["O", 0.7378, 0.6001, 0.8546], ["O", 0.8445, 0.4916, 0.8216], ["O", 0.0136, 0.4907, 0.6315], ["Zr", 0.9007, 0.5774, 0.8705], ["O", 0.5211, 0.8018, 0.7367], ["Zr", 0.6215, 0.1685, 0.6579], ["Zr", 0.5071, 0.2714, 0.8738], ["N", 0.0334, 0.4741, 0.9588], ["O", 0.3276, 0.7078, 0.6832], ["O", 0.4509, 0.8195, 0.8998], ["O", 0.6389, 0.7064, 0.9174], ["N", 0.5183, 0.4914, 0.637], ["Zr", 0.1751, 0.9773, 0.6487], ["La", 0.5158, 0.6083, 0.8763], ["La", 0.253, 0.4797, 0.9403], ["O", 0.0276, 0.2925, 0.6931], ["O", 0.3158, 0.2548, 0.7282], ["O", 0.6451, 0.8084, 0.8501], ["O", 0.6949, 0.3453, 0.6329], ["N", 0.9123, 0.9949, 0.6972], ["N", 0.6787, 0.3575, 0.9558], ["Zr", 0.2567, 0.7164, 0.8821], ["O", 0.6975, 0.4463, 0.7727], ["N", 0.7967, 0.8134, 0.7416], ["Zr", 0.6474, 0.5078, 0.9374], ["O", 0.8395, 0.61, 0.9098], ["Zr", 0.2925, 0.2411, 0.8243], ["Zr", 0.1766, 0.7835, 0.8117], ["Zr", 0.1527, 0.9532, 0.8659], ["O", 0.2869, 0.5446, 0.8967], ["O", 0.8315, 0.6657, 0.9609], ["O", 0.3804, 0.6893, 0.9606], ["O", 0.5374, 0.4233, 0.9014]]}, "structure_after_r2scan": {"lattice_angstrom": [[9.567, 5.524, 0.0], [-9.567, 5.524, 0.0], [0.0, 0.0, 47.369]], "sites_fractional": [["Ga", 0.9995, 0.496, 0.5919], ["Ga", 0.1646, 0.8283, 0.5912], ["Ga", 0.9963, 0.9918, 0.593], ["Ga", 0.1651, 0.3322, 0.5939], ["Ga", 0.3313, 0.6627, 0.5915], ["Ga", 0.3295, 0.167, 0.5899], ["Ga", 0.5, 0.4974, 0.596], ["Ga", 0.6639, 0.8327, 0.5909], ["Ga", 0.4943, 0.9986, 0.5924], ["Ga", 0.6671, 0.3348, 0.5929], ["Ga", 0.8346, 0.6634, 0.5911], ["Ga", 0.8211, 0.165, 0.5925], ["N", 0.1653, 0.6618, 0.5782], ["N", 0.3305, 0.9994, 0.5782], ["N", 0.1607, 0.1653, 0.5785], ["N", 0.334, 0.4964, 0.5798], ["N", 0.4962, 0.8326, 0.5787], ["N", 0.5006, 0.3344, 0.5794], ["N", 0.665, 0.6641, 0.5794], ["N", 0.8309, 0.0003, 0.5793], ["N", 0.6582, 0.1657, 0.5782], ["N", 0.8339, 0.4964, 0.5783], ["N", 0.9983, 0.8286, 0.5776], ["N", 0.9965, 0.3281, 0.5795], ["Ga", 0.1664, 0.666, 0.5373], ["Ga", 0.3334, 0.0, 0.5373], ["Ga", 0.1651, 0.1668, 0.5377], ["Ga", 0.3338, 0.4988, 0.5383], ["Ga", 0.4994, 0.8335, 0.5375], ["Ga", 0.5009, 0.3345, 0.538], ["Ga", 0.6659, 0.6655, 0.538], ["Ga", 0.8337, 0.0006, 0.538], ["Ga", 0.6655, 0.1667, 0.5375], ["Ga", 0.8335, 0.4993, 0.5374], ["Ga", 0.9998, 0.833, 0.5372], ["Ga", 0.9999, 0.3324, 0.5381], ["N", 0.0, 0.5, 0.524], ["N", 0.1667, 0.8333, 0.524], ["N", 0.0, 0.0, 0.524], ["N", 0.1667, 0.3333, 0.524], ["N", 0.3333, 0.6667, 0.524], ["N", 0.3333, 0.1667, 0.524], ["N", 0.5, 0.5, 0.524], ["N", 0.6667, 0.8333, 0.524], ["N", 0.5, 0.0, 0.524], ["N", 0.6667, 0.3333, 0.524], ["N", 0.8333, 0.6667, 0.524], ["N", 0.8333, 0.1667, 0.524], ["Ga", 0.0, 0.5, 0.4827], ["Ga", 0.1667, 0.8333, 0.4827], ["Ga", 0.0, 0.0, 0.4827], ["Ga", 0.1667, 0.3333, 0.4827], ["Ga", 0.3333, 0.6667, 0.4827], ["Ga", 0.3333, 0.1667, 0.4827], ["Ga", 0.5, 0.5, 0.4827], ["Ga", 0.6667, 0.8333, 0.4827], ["Ga", 0.5, 0.0, 0.4827], ["Ga", 0.6667, 0.3333, 0.4827], ["Ga", 0.8333, 0.6667, 0.4827], ["Ga", 0.8333, 0.1667, 0.4827], ["N", 0.1667, 0.6667, 0.4691], ["N", 0.3333, 1.0, 0.4691], ["N", 0.1667, 0.1667, 0.4691], ["N", 0.3333, 0.5, 0.4691], ["N", 0.5, 0.8333, 0.4691], ["N", 0.5, 0.3333, 0.4691], ["N", 0.6667, 0.6667, 0.4691], ["N", 0.8333, 1.0, 0.4691], ["N", 0.6667, 0.1667, 0.4691], ["N", 0.8333, 0.5, 0.4691], ["N", 0.0, 0.8333, 0.4691], ["N", 1.0, 0.3333, 0.4691], ["Ga", 0.1667, 0.6667, 0.4278], ["Ga", 0.3333, 1.0, 0.4278], ["Ga", 0.1667, 0.1667, 0.4278], ["Ga", 0.3333, 0.5, 0.4278], ["Ga", 0.5, 0.8333, 0.4278], ["Ga", 0.5, 0.3333, 0.4278], ["Ga", 0.6667, 0.6667, 0.4278], ["Ga", 0.8333, 1.0, 0.4278], ["Ga", 0.6667, 0.1667, 0.4278], ["Ga", 0.8333, 0.5, 0.4278], ["Ga", 0.0, 0.8333, 0.4278], ["Ga", 1.0, 0.3333, 0.4278], ["N", 0.0, 0.5, 0.4143], ["N", 0.1667, 0.8333, 0.4143], ["N", 0.0, 0.0, 0.4143], ["N", 0.1667, 0.3333, 0.4143], ["N", 0.3333, 0.6667, 0.4143], ["N", 0.3333, 0.1667, 0.4143], ["N", 0.5, 0.5, 0.4143], ["N", 0.6667, 0.8333, 0.4143], ["N", 0.5, 0.0, 0.4143], ["N", 0.6667, 0.3333, 0.4143], ["N", 0.8333, 0.6667, 0.4143], ["N", 0.8333, 0.1667, 0.4143], ["Ga", 0.0, 0.5, 0.373], ["Ga", 0.1667, 0.8333, 0.373], ["Ga", 0.0, 0.0, 0.373], ["Ga", 0.1667, 0.3333, 0.373], ["Ga", 0.3333, 0.6667, 0.373], ["Ga", 0.3333, 0.1667, 0.373], ["Ga", 0.5, 0.5, 0.373], ["Ga", 0.6667, 0.8333, 0.373], ["Ga", 0.5, 0.0, 0.373], ["Ga", 0.6667, 0.3333, 0.373], ["Ga", 0.8333, 0.6667, 0.373], ["Ga", 0.8333, 0.1667, 0.373], ["N", 0.1667, 0.6667, 0.3595], ["N", 0.3333, 1.0, 0.3595], ["N", 0.1667, 0.1667, 0.3595], ["N", 0.3333, 0.5, 0.3595], ["N", 0.5, 0.8333, 0.3595], ["N", 0.5, 0.3333, 0.3595], ["N", 0.6667, 0.6667, 0.3595], ["N", 0.8333, 1.0, 0.3595], ["N", 0.6667, 0.1667, 0.3595], ["N", 0.8333, 0.5, 0.3595], ["N", 0.0, 0.8333, 0.3595], ["N", 1.0, 0.3333, 0.3595], ["H", 0.3333, 1.0, 0.338], ["H", 0.1667, 0.1667, 0.338], ["H", 0.3333, 0.5, 0.338], ["H", 0.5, 0.8333, 0.338], ["H", 0.6667, 0.6667, 0.338], ["H", 0.6667, 0.1667, 0.338], ["H", 0.8333, 0.5, 0.338], ["H", 0.0, 0.8333, 0.338], ["H", 1.0, 0.3333, 0.338], ["Ga", 0.007, 0.5007, 0.9964], ["Ga", 0.1666, 0.8313, 0.9953], ["Ga", 0.0033, 0.0008, 0.0073], ["Ga", 0.168, 0.3352, 0.0087], ["Ga", 0.3413, 0.6801, 0.9991], ["Ga", 0.334, 0.1698, 0.9975], ["Ga", 0.4988, 0.4988, 0.9991], ["Ga", 0.669, 0.8329, 0.0007], ["Ga", 0.5078, 0.006, 0.9961], ["Ga", 0.6723, 0.3438, 0.9943], ["Ga", 0.8328, 0.6676, 0.9996], ["Ga", 0.8309, 0.1674, 0.007], ["N", 0.1706, 0.669, 0.0128], ["N", 0.3348, 0.0007, 0.0112], ["N", 0.1685, 0.1687, 0.0152], ["N", 0.334, 0.5047, 0.0133], ["N", 0.5072, 0.8412, 0.0139], ["N", 0.5013, 0.3336, 0.0124], ["N", 0.6654, 0.6649, 0.0139], ["N", 0.8374, 0.0038, 0.0151], ["N", 0.6687, 0.1752, 0.0128], ["N", 0.8401, 0.5034, 0.0123], ["N", 0.0016, 0.834, 0.0135], ["N", 1.0, 0.3334, 0.0146], ["Ga", 0.1671, 0.6675, 0.0535], ["Ga", 0.3333, 0.9991, 0.0527], ["Ga", 0.169, 0.1664, 0.0567], ["Ga", 0.3369, 0.5042, 0.0553], ["Ga", 0.5004, 0.8351, 0.0544], ["Ga", 0.501, 0.3331, 0.0534], ["Ga", 0.6668, 0.6658, 0.0546], ["Ga", 0.8322, 0.999, 0.0566], ["Ga", 0.663, 0.1679, 0.0544], ["Ga", 0.8335, 0.4992, 0.0532], ["Ga", 0.0007, 0.8301, 0.055], ["Ga", 0.9992, 0.3355, 0.0564], ["N", 0.0, 0.5, 0.0683], ["N", 0.1667, 0.8333, 0.0683], ["N", 0.0, 0.0, 0.0683], ["N", 0.1667, 0.3333, 0.0683], ["N", 0.3333, 0.6667, 0.0683], ["N", 0.3333, 0.1667, 0.0683], ["N", 0.5, 0.5, 0.0683], ["N", 0.6667, 0.8333, 0.0683], ["N", 0.5, 0.0, 0.0683], ["N", 0.6667, 0.3333, 0.0683], ["N", 0.8333, 0.6667, 0.0683], ["N", 0.8333, 0.1667, 0.0683], ["Ga", 0.0, 0.5, 0.1097], ["Ga", 0.1667, 0.8333, 0.1097], ["Ga", 0.0, 0.0, 0.1097], ["Ga", 0.1667, 0.3333, 0.1097], ["Ga", 0.3333, 0.6667, 0.1097], ["Ga", 0.3333, 0.1667, 0.1097], ["Ga", 0.5, 0.5, 0.1097], ["Ga", 0.6667, 0.8333, 0.1097], ["Ga", 0.5, 0.0, 0.1097], ["Ga", 0.6667, 0.3333, 0.1097], ["Ga", 0.8333, 0.6667, 0.1097], ["Ga", 0.8333, 0.1667, 0.1097], ["N", 0.1667, 0.6667, 0.1232], ["N", 0.3333, 1.0, 0.1232], ["N", 0.1667, 0.1667, 0.1232], ["N", 0.3333, 0.5, 0.1232], ["N", 0.5, 0.8333, 0.1232], ["N", 0.5, 0.3333, 0.1232], ["N", 0.6667, 0.6667, 0.1232], ["N", 0.8333, 1.0, 0.1232], ["N", 0.6667, 0.1667, 0.1232], ["N", 0.8333, 0.5, 0.1232], ["N", 0.0, 0.8333, 0.1232], ["N", 1.0, 0.3333, 0.1232], ["Ga", 0.1667, 0.6667, 0.1645], ["Ga", 0.3333, 1.0, 0.1645], ["Ga", 0.1667, 0.1667, 0.1645], ["Ga", 0.3333, 0.5, 0.1645], ["Ga", 0.5, 0.8333, 0.1645], ["Ga", 0.5, 0.3333, 0.1645], ["Ga", 0.6667, 0.6667, 0.1645], ["Ga", 0.8333, 1.0, 0.1645], ["Ga", 0.6667, 0.1667, 0.1645], ["Ga", 0.8333, 0.5, 0.1645], ["Ga", 0.0, 0.8333, 0.1645], ["Ga", 1.0, 0.3333, 0.1645], ["N", 0.0, 0.5, 0.178], ["N", 0.1667, 0.8333, 0.178], ["N", 0.0, 0.0, 0.178], ["N", 0.1667, 0.3333, 0.178], ["N", 0.3333, 0.6667, 0.178], ["N", 0.3333, 0.1667, 0.178], ["N", 0.5, 0.5, 0.178], ["N", 0.6667, 0.8333, 0.178], ["N", 0.5, 0.0, 0.178], ["N", 0.6667, 0.3333, 0.178], ["N", 0.8333, 0.6667, 0.178], ["N", 0.8333, 0.1667, 0.178], ["Ga", 0.0, 0.5, 0.2193], ["Ga", 0.1667, 0.8333, 0.2193], ["Ga", 0.0, 0.0, 0.2193], ["Ga", 0.1667, 0.3333, 0.2193], ["Ga", 0.3333, 0.6667, 0.2193], ["Ga", 0.3333, 0.1667, 0.2193], ["Ga", 0.5, 0.5, 0.2193], ["Ga", 0.6667, 0.8333, 0.2193], ["Ga", 0.5, 0.0, 0.2193], ["Ga", 0.6667, 0.3333, 0.2193], ["Ga", 0.8333, 0.6667, 0.2193], ["Ga", 0.8333, 0.1667, 0.2193], ["N", 0.1667, 0.6667, 0.2328], ["N", 0.3333, 1.0, 0.2328], ["N", 0.1667, 0.1667, 0.2328], ["N", 0.3333, 0.5, 0.2328], ["N", 0.5, 0.8333, 0.2328], ["N", 0.5, 0.3333, 0.2328], ["N", 0.6667, 0.6667, 0.2328], ["N", 0.8333, 1.0, 0.2328], ["N", 0.6667, 0.1667, 0.2328], ["N", 0.8333, 0.5, 0.2328], ["N", 0.0, 0.8333, 0.2328], ["N", 1.0, 0.3333, 0.2328], ["H", 0.3333, 1.0, 0.2544], ["H", 0.1667, 0.1667, 0.2544], ["H", 0.3333, 0.5, 0.2544], ["H", 0.5, 0.8333, 0.2544], ["H", 0.6667, 0.6667, 0.2544], ["H", 0.6667, 0.1667, 0.2544], ["H", 0.8333, 0.5, 0.2544], ["H", 0.0, 0.8333, 0.2544], ["H", 1.0, 0.3333, 0.2544], ["O", 0.6423, 0.816, 0.6301], ["O", 0.7837, 0.1593, 0.6305], ["N", 0.1135, 0.6091, 0.7923], ["Zr", 0.6274, 0.4759, 0.8152], ["N", 0.4224, 0.3407, 0.792], ["Zr", 0.9115, 0.5323, 0.7773], ["O", 0.6273, 0.9355, 0.7827], ["N", 0.5838, 0.2622, 0.8338], ["La", 0.7376, 0.2265, 0.9236], ["O", 0.3103, 0.1712, 0.6287], ["O", 0.1722, 0.0259, 0.8232], ["O", 0.3666, 0.9237, 0.7911], ["Zr", 0.5608, 0.8661, 0.9362], ["O", 0.7159, 0.8687, 0.9644], ["La", 0.9458, 0.1313, 0.6533], ["O", 0.4657, 0.1565, 0.7442], ["La", 0.5276, 0.9208, 0.8274], ["O", 0.5357, 0.1646, 0.9007], ["Zr", 0.2445, 0.5567, 0.8114], ["O", 0.4277, 0.6645, 0.7944], ["Zr", 0.1807, 0.5209, 0.6584], ["N", 0.7108, 0.1056, 0.7387], ["O", 0.1281, 0.8879, 0.6895], ["O", 0.8251, 0.6382, 0.6299], ["O", 0.9862, 0.2259, 0.7474], ["N", 0.5384, 0.02, 0.9572], ["O", 0.8187, 0.3764, 0.8736], ["Zr", 0.8727, 0.2982, 0.7194], ["O", 0.1812, 0.3533, 0.8226], ["O", 0.0531, 0.6085, 0.9008], ["O", 0.8525, 0.3213, 0.7887], ["O", 0.9405, 0.4789, 0.7375], ["O", 0.3291, 0.6592, 0.6309], ["Zr", 0.8244, 0.1246, 0.7791], ["Zr", 0.403, 0.6157, 0.7121], ["Zr", 0.3099, 0.0825, 0.7125], ["O", 0.4783, 0.4948, 0.9609], ["O", 0.1787, 0.8349, 0.6292], ["O", 0.2996, 0.1784, 0.868], ["La", 0.8505, 0.8694, 0.9243], ["O", 0.0948, 0.0153, 0.736], ["Zr", 0.3626, 0.316, 0.66], ["O", 0.3159, 0.8999, 0.7268], ["O", 0.4994, 0.5535, 0.7423], ["O", 0.7662, 0.1133, 0.8239], ["Zr", 0.0961, 0.1913, 0.7173], ["Zr", 0.9598, 0.8879, 0.766], ["N", 0.2913, 0.715, 0.8405], ["Zr", 0.1449, 0.6971, 0.7164], ["Zr", 0.7035, 0.9315, 0.7122], ["Zr", 0.4837, 0.9779, 0.7542], ["O", 0.2789, 0.1589, 0.9614], ["N", 0.4427, 0.185, 0.6787], ["Zr", 0.8624, 0.5092, 0.6571], ["La", 0.8353, 0.8538, 0.8343], ["N", 0.138, 0.8099, 0.9563], ["N", 0.5847, 0.7423, 0.6844], ["Zr", 0.7787, 0.2994, 0.8324], ["Zr", 0.9879, 0.6283, 0.94], ["O", 0.9172, 0.0071, 0.7915], ["Zr", 0.4904, 0.8276, 0.6563], ["Zr", 0.4906, 0.3574, 0.7541], ["O", 0.3092, 0.4582, 0.6825], ["Zr", 0.5963, 0.729, 0.7688], ["Zr", 0.6715, 0.6701, 0.6522], ["Zr", 0.9256, 0.8241, 0.7055], ["N", 0.0623, 0.7593, 0.8512], ["O", 0.4918, 0.9943, 0.6321], ["O", 0.9982, 0.739, 0.7364], ["O", 0.6898, 0.6815, 0.7998], ["O", 0.7449, 0.0181, 0.9184], ["O", 0.4603, 0.4225, 0.8445], ["N", 0.9982, 0.9714, 0.6322], ["O", 0.6205, 0.0093, 0.6801], ["O", 0.1806, 0.1539, 0.6795], ["La", 0.3442, 0.0253, 0.9351], ["O", 0.9666, 0.9448, 0.8799], ["O", 0.9795, 0.7559, 0.7925], ["O", 0.8072, 0.6455, 0.6823], ["O", 0.044, 0.5755, 0.6815], ["O", 0.1664, 0.3475, 0.6339], ["O", 0.7751, 0.3265, 0.6833], ["O", 0.2478, 0.9139, 0.8924], ["O", 0.231, 0.5938, 0.7316], ["O", 0.7288, 0.6161, 0.8542], ["O", 0.8342, 0.5036, 0.8217], ["O", 0.006, 0.4931, 0.6315], ["Zr", 0.8883, 0.5898, 0.8698], ["O", 0.5109, 0.8106, 0.7362], ["Zr", 0.6104, 0.1711, 0.6585], ["Zr", 0.5071, 0.2814, 0.8729], ["N", 0.028, 0.4759, 0.9578], ["O", 0.318, 0.7121, 0.6826], ["O", 0.4336, 0.8282, 0.9025], ["O", 0.6227, 0.7096, 0.9181], ["N", 0.5104, 0.4928, 0.6368], ["Zr", 0.1655, 0.9808, 0.6494], ["La", 0.5069, 0.6162, 0.8753], ["La", 0.252, 0.4891, 0.9391], ["O", 0.0223, 0.3029, 0.6926], ["O", 0.3078, 0.2646, 0.7277], ["O", 0.6329, 0.8192, 0.8503], ["O", 0.6883, 0.3457, 0.6325], ["N", 0.9032, 0.0027, 0.6972], ["N", 0.6809, 0.3695, 0.955], ["Zr", 0.2445, 0.7257, 0.8825], ["O", 0.6893, 0.46, 0.7722], ["N", 0.7862, 0.8233, 0.7413], ["Zr", 0.6411, 0.5158, 0.9369], ["O", 0.8335, 0.6296, 0.9096], ["Zr", 0.2866, 0.254, 0.8244], ["Zr", 0.1667, 0.7945, 0.8116], ["Zr", 0.1434, 0.9667, 0.8655], ["O", 0.2773, 0.5524, 0.8957], ["O", 0.8291, 0.6726, 0.9609], ["O", 0.3816, 0.6961, 0.9611], ["O", 0.5373, 0.4332, 0.901]]}, "definitions": "The barrier for holes is the channel's valence edge less the insulator's, and that for electrons is the insulator's conduction edge less the channel's. By our own rule, the glass's valence edge passes over one filled level for every 20 anions, which in oxides usually puts it 0.2 to 0.7 eV under the highest, and with nitrogen can put it further. Its conduction edge passes over up to as many empty levels that are spread over fewer than ten atoms.", "run_times": ["r²SCAN and HSE06 on the channel's crystal (4 atoms): 11 s on 16 vCPUs (Intel Xeon).", "melt, quench and vibrations of the glass with PET-MAD, 6 runs (98 atoms): 1,584 to 4,867 s each on 4 vCPUs (AMD EPYC).", "r²SCAN relaxation of the glass in the DFT code, 6 runs (98 atoms): 214 to 566 s each on 16 vCPUs (Intel Xeon).", "levels of the glass in the DFT code, once with HSE06 and twice with dielectric-dependent PBE0, 6 runs (98 atoms): 334 to 629 s each on 16 vCPUs (Intel Xeon).", "melt and quench of the insulator on the channel with PET-MAD, 10 runs (285 atoms): 766 to 1,573 s each on 16 vCPUs (AMD EPYC, Intel Xeon).", "r²SCAN relaxation of the stack in the DFT code, 10 runs (375 atoms): 398 to 1,068 s each on 16 vCPUs (Intel Xeon)."]}